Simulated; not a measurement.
{"formula": "Sc2TeO6", "space_group": "P4_2/mnm", "property": "point defect", "of": {"defect": "Te vacancy"}, "method": {"name": "r²SCAN supercell at one k-point, searched from several starting structures in PBEsol, corrected for its size, and set against HSE06's band edges", "program": "VASP 6.6.1, with our DFT code for the band edges and the permittivity, and pydefect 0.10.1 for the correction"}, "notes": ["Charges from +4 to −6 were calculated, in a supercell of 72 atoms whose images lie 9.5 Å apart. There, at one mean-value k-point, away from Γ, VASP relaxed 89 defect structures with PBEsol, and then, with r²SCAN, the best at each charge that the defect held. A relaxation stops, often at its first step in the second functional, once it is predicted to gain under 4 meV more in the first or 8 meV in the second, and that gain is counted. One that runs out of steps may have up to 50 meV left. The size correction (after Kumagai and Oba) uses a static permittivity of 14.7 to 15.6 by axis.", "The remaining notes are on the crystal's structure and ground state.", "The gap in r²SCAN is typically 20 to 30% too narrow, by our tests."], "caution": "Some of these results are doubtful; see the notes after them.", "values": {"host_band_gap_eV": 4.35, "stable_charges": null, "transition_levels": [{"charges": "+4/+3", "above_valence_band_eV": 0.33, "below_conduction_band_eV": 4.02}, {"charges": "+3/+2", "above_valence_band_eV": 1.25, "below_conduction_band_eV": 3.1}, {"charges": "+2/+1", "above_valence_band_eV": 1.27, "below_conduction_band_eV": 3.08}, {"charges": "+1/0", "above_valence_band_eV": null, "below_conduction_band_eV": null}, {"charges": "0/-1", "above_valence_band_eV": null, "below_conduction_band_eV": null}, {"charges": "-1/-2", "above_valence_band_eV": 1.67, "below_conduction_band_eV": 2.68}, {"charges": "-2/-4", "above_valence_band_eV": 2.21, "below_conduction_band_eV": 2.14}, {"charges": "-4/-6", "above_valence_band_eV": 3.19, "below_conduction_band_eV": 1.16}], "formation_energy_with_fermi_level_at_valence_band_top_eV": {"+4": 6.28, "+3": 6.61, "+2": 7.86, "+1": 9.12, "0": null, "-1": 12.46, "-2": 14.12, "-3": 16.39, "-4": 18.54, "-6": 24.92}, "formation_energy_with_fermi_level_in_mid_gap_eV": 9.78, "growth_for_these_energies": {"favours_the_defect": "most", "chemical_potentials_from_elements_at_0_K_eV": {"Te": -1.31}, "in_equilibrium_with": ["O₂ gas at 1000 K and 1 bar", "solid Sc₆TeO₁₂ (structure by analogy)"]}, "opposite_growth": {"chemical_potentials_from_elements_at_0_K_eV": {"Te": -0.53}, "in_equilibrium_with": ["solid Sc₆TeO₁₂ (structure by analogy)", "solid Sc₂Te₅O₁₃ from the Materials Project"], "adds_to_formation_energy_eV": 0.79}, "unpaired_electrons": {"+4": 0, "+3": 1, "+2": null, "+1": 1, "0": 0, "-1": 1, "-2": 0, "-4": 0, "-6": 0}, "capture_of_a_carrier": {"charge_before": -3, "captures": "electron", "zero_phonon_line_eV": 2.2, "relaxation_energy_eV": 1.26, "mean_phonon_energy_meV": 85, "huang_rhys_factor": 14.8, "classical_barrier_to_nonradiative_capture_eV": 0.18, "emission_peak_if_radiative_eV": 0.94, "emission_width_at_300_K_eV": 0.8}}, "structure": {"cell": {"a": 4.739, "c": 9.46}, "sites": [["Sc", "4e", 0, 0, 0.3351], ["Te", "2a", 0, 0, 0], ["O", "4f", 0.2889, 0.2889, 0], ["O", "8j", 0.3117, 0.3117, 0.3463]], "relaxed_in": "r²SCAN", "starting_structure": "a calculated one from the Alexandria database"}, "ground_state": {"method": "r²SCAN", "program": "our DFT code", "energy_above_hull_meV_per_atom": 11, "magnetic_order": "none"}, "notes_on_the_results": {"notes": ["Aligned by the mean electrostatic potential, HSE06's valence-band top lies 0.79 eV below r²SCAN's, and its conduction-band bottom 0.48 eV above r²SCAN's, whose gap is 3.08 eV with the supercell's settings. These values leave out spin–orbit coupling, which hardly changes the ground state's gap. Unless it is said below, a deep level stays put while those edges move, so its depth changes by that edge's shift.", "The level (−2/−4) takes more than one electron at once, but there the charge −3 lies 0.06 eV higher, so near that a negative U isn't shown. The level (−4/−6) takes more than one electron at once (negative U), and there the charge −5 lies 0.45 eV higher with its hole self-trapped (and its self-interaction taken out).", "At a charge of −6, its 6 nearest O (at first 1.93 Å away) move about 0.3 Å outwards. At a charge of −4, one Sc atom nearby moves 1.4 Å towards the site, and then has 6 O at 2.05 to 2.38 Å, and two O have formed a bond of 1.44 Å. At a charge of −2, one O atom nearby moves 2.5 Å, into the empty site, and then has 1 O at 1.47 Å, while one other O atom moves 1.4 Å towards the site, and 3 atoms have between them formed 2 O–O bonds of 1.43 to 1.47 Å. At a charge of −1, with one unpaired electron and 91% of the atoms' spin on three O, one O atom nearby moves 1.8 Å, into the empty site, and then has 2 O at 1.38 Å. At a charge of +1, with one unpaired electron and 82% of the atoms' spin on two O, one O atom nearby moves 1.6 Å, and then has 1 O at 1.34 Å, while one other O atom moves 1.6 Å towards the site, and 5 atoms have between them formed 3 O–O bonds of 1.34 to 1.47 Å.", "At a charge of 0 it or the atoms near it can rearrange, but the best such structure that was found misses being stable by 0.37 eV where it comes nearest: one O atom nearby moves 1.5 Å towards the site, and then has 2 O at 1.42 to 1.47 Å, while 2 other O atoms move 0.8 to 1.1 Å, and 5 atoms have between them formed 3 O–O bonds of 1.42 to 1.47 Å.", "At a charge of −3 the defect can capture an electron from the conduction-band bottom, which frees 2.20 eV. The atoms then move, by 2.3 amu^½ Å in mass-weighted distance, and give 1.26 eV to phonons, so the emission peaks at 0.94 eV. Of that relaxation, 0.38 eV is the correction for the cell's size, mostly for the ions' polarisation beyond it. The motion and its forces are only those within the cell. By the forces that set off that motion, the phonons' mean energy is 85 meV, and so the Huang–Rhys factor is 15. That makes the band 0.77 eV wide at half its height in the cold, and 0.80 eV at 300 K. The two states' parabolas cross 0.18 eV up, which is the classical barrier to capture without light. Any error in HSE06's gap passes into these energies. This capture is at the level (−3/−4), 2.15 eV above the valence-band top and 2.20 eV below the conduction-band bottom. That isn't among the levels above, since the state at a charge of −3 misses being stable by 0.06 eV where it comes nearest. In that state, with one unpaired electron and 84% of the atoms' spin on two O, one Sc atom nearby moves 1.2 Å towards the site, and then has 6 O at 2.02 to 2.31 Å, and two O have formed a bond of 1.35 Å. Stiff modes rule the phonons' mean energy, so the Huang–Rhys factor is a lower bound. The electron is taken from its band's edge, though by this method it first traps itself in this crystal, by 0.73 eV, which would lower the zero-phonon line by as much. In our tests in GaN, this method's emission peaks were 0.15 to 0.9 eV too low.", "At a charge of −4 at least one starting structure didn't settle, or rearranged the whole cell, and is left out. At a charge of −4 or above, the vacancy's holes can bond the anions around it in many ways. So further starting structures brought those anions together, or moved one towards the empty site. The most promising new structures, if any, were also relaxed in r²SCAN, and count where it finds them clearly lower. A still lower one isn't ruled out. The spin isn't settled, since with no unpaired electrons the charge of +2 lies only about 0.04 eV higher than with two. At a charge of −6 the correction for the cell's size is 6.9 eV. It takes the charge as a point, and hasn't been tested here at so high a charge, so what rests on that state is less sure than usual.", "The closed shell at a charge of 0 came out unstable beside a stable open one, from whose structure it wasn't started. So a lower form or spin of it may have been missed, and its energy and levels aren't settled. With the Fermi level at the conduction-band bottom, Sc on Te's site and a distant vacancy of Sc together cost 5.1 eV less, so there this vacancy may turn into such a pair.", "These numbers aren't settled, and are only for information. The charges that came out stable are +4, +3, +2, +1, −1, −2, −4 and −6. With the Fermi level at the valence-band top, the formation energy came out at 11.16 eV at a charge of 0. Counted from the valence-band top, the runs put the level (+1/−1) at 1.67 eV.", "With the Fermi level at the valence-band top, the formation energy is 22.18 eV at a charge of −5. By these runs that charge is never stable.", "O₂ is taken as no richer than at 1000 K and 1 bar, and all else is at 0 K. With the Fermi level less than 0.19 eV below the conduction-band bottom its energy is below zero, so it would form until it had pushed the Fermi level back.", "The size correction reaches 6.9 eV, so the energy at a charge of −3, −4 and −6 is less sure. The level (+4/+3) lies inside r²SCAN's own valence band, and would leave the gap if it moved with that edge to HSE06's. By this method, the last hole at a charge of +4 is bound hardly more deeply, if at all, than one that traps itself in the perfect crystal, which gains 0.31 eV with its self-interaction avoided. So it may belong or pass to the host, and that charge may not be stable. The charge +2 is stable by only 0.01 eV, which is within this method's error, so it may not be stable at all. Its structure at a charge of +4, +3 and +2 isn't described here, and may differ by bonds that are broken or made. Each charge's spin was chosen at a k-point that splits degenerate levels, and in PBEsol unless another came close there, so a higher one may be the true one. Only the nearest neighbours are listed, so longer bonds may be left out. HSE06 often makes so wide a gap too narrow, by a few tenths of an eV or, in the widest, by over 2 eV, so levels may lie further from one edge or both than is given, and one just inside the true gap may be missed. The edges' error also passes into the formation energies of charged states, and of those with a shallow or localised carrier.", "The remaining notes are on the crystal's structure and ground state.", "The crystal lies 11 meV per atom above another structure of this formula, one from the Materials Project in space group P321."], "on_the_method": {"known_error": "This sort of defect wasn't checked systematically, but donors' levels deeper than 0.1 eV were 0.4 eV from measured ones on average, and anion vacancies' 0.6 eV; formation energies were 0.5 eV off for Schottky and Frenkel pairs, nearly all in halides, and a like calculation of neutral oxygen vacancies was 0.8 eV off."}}, "run_times": {"this_property": ["Our DFT code, r²SCAN single point (18 atoms, 75 k-points): 12 s on 4 vCPUs (Intel Xeon).", "Our DFT code, HSE06 single point with band energies (18 atoms, 32 k-points, bands at 1 k-point): 21 s on 16 vCPUs (AMD EPYC).", "Our DFT code, r²SCAN single point with band energies (18 atoms, 108 k-points, bands at 4 k-points): 21 s on 4 vCPUs (Intel Xeon).", "Our DFT code, r²SCAN DFPT Γ-point phonons, permittivity and Born charges with their ground state (18 atoms, 75 k-points, further k-points of its own for the field's response): 21 s on 16 vCPUs (AMD EPYC).", "pydefect, finite-size charge corrections, 102 runs: 1 to 5 s each on 4 vCPUs, summing to 4.0 min.", "Its runs, timed or not, include those on the perfect crystal, and any on an element, but not those behind its hull of competing phases."]}}